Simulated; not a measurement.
{"formula": "BaZnSnS4", "space_group": "Fdd2", "property": "point defect", "of": {"defect": "Ba on Zn's site", "site": ["Zn", "16b", 0.0723, 0.1253, 0.2143]}, "method": {"name": "r²SCAN+rVV10 supercell at one k-point, searched from several starting structures in PBEsol, corrected for its size, and set against HSE06's band edges", "program": "VASP 6.6.1, with our DFT code for the band edges and the permittivity, and pydefect 0.10.1 for the correction"}, "notes": ["Charges from +2 to −2 were calculated, in a supercell of 56 atoms whose images lie 12.4 Å apart. There, at one mean-value k-point, away from Γ, VASP relaxed 18 defect structures with PBEsol, and then, with r²SCAN+rVV10, the best at each charge that the defect held. A relaxation stops, often at its first step in the second functional, once it is predicted to gain under 4 meV more in the first or 8 meV in the second, and that gain is counted. One that runs out of steps may have up to 50 meV left. The size correction (after Kumagai and Oba) uses a static permittivity of 7.5 to 9.1 by axis. Of two sites it is on the one that is lowest at a charge of 0, by 0.15 eV in PBEsol. Its other charges were started only there, and on another site its levels may differ.", "An electron that might trap itself beside it wasn't sought. This Ba has no valence electron left to give once the defect's charge is 0, so at +2 the further holes are on the host's atoms. Only the nearest neighbours are listed, so longer bonds may be left out.", "The remaining notes are on the crystal's structure and ground state.", "The gap in r²SCAN+rVV10 is typically 20 to 30% too narrow, by our tests."], "caution": "Some of these results are doubtful; see the notes after them.", "values": {"stable_charges": null, "transition_levels": null, "formation_energy_with_fermi_level_at_valence_band_top_eV": null, "formation_energy_with_fermi_level_in_mid_gap_eV": null}, "structure": {"cell": {"a": 21.391, "b": 21.868, "c": 12.689}, "sites": [["Ba", "8a", 0, 0, 0.0034], ["Ba", "8a", 0, 0, 0.5], ["Ba", "16b", 0.001, 0.2482, 0.0019], ["Zn", "16b", 0.0723, 0.1253, 0.2143], ["Zn", "16b", 0.1115, 0.1246, 0.7501], ["Sn", "16b", 0.0701, 0.375, 0.2917], ["Sn", "16b", 0.1132, 0.3757, 0.752], ["S", "16b", 0.0277, 0.3759, 0.6327], ["S", "16b", 0.0327, 0.124, 0.8718], ["S", "16b", 0.0457, 0.1261, 0.3886], ["S", "16b", 0.0482, 0.3742, 0.1083], ["S", "16b", 0.1248, 0.4573, 0.3776], ["S", "16b", 0.1263, 0.4569, 0.8791], ["S", "16b", 0.125, 0.0431, 0.1294], ["S", "16b", 0.1245, 0.0432, 0.6266]], "relaxed_in": "r²SCAN+rVV10", "starting_structure": "a measured one from the Crystallography Open Database"}, "ground_state": {"method": "r²SCAN+rVV10", "program": "our DFT code", "energy_above_hull_meV_per_atom": 10, "magnetic_order": "none"}, "notes_on_the_results": {"notes": ["The band edges are HSE06's, by our DFT code, 3.4 eV apart. Aligned by the mean electrostatic potential, HSE06's valence-band top lies 0.41 eV below r²SCAN+rVV10's, and its conduction-band bottom 0.24 eV above r²SCAN+rVV10's, whose gap is 2.76 eV with the supercell's settings. These values leave out spin–orbit coupling, which narrows the ground state's gap by 0.02 eV. Unless it is said below, a deep level stays put while those edges move, so its depth changes by that edge's shift.", "The defect's levels aren't settled, since at a charge of −2 the whole cell rearranged. Started from the same rearrangement, the perfect supercell gains nothing that matters in PBEsol, so the rearrangement is the defect's own, and reaches too far for this cell.", "The study goes on without counting those runs of the defect, so none of the numbers below is settled. That leaves no calculated state at a charge of −2, though one there may be stable. It may lie far lower, so any formation energy below may be far too high, and any charge beyond those that were calculated is a guess. As the Fermi level rises through the gap, the defect's charge goes from +2 to +1, then 0, then −1. (+2/+1) isn't settled: it comes out 0.20 eV above the valence-band top and 3.21 eV below the conduction-band bottom, but would move towards the trapped hole's level by as much as that one is too deep. The crossing (+2/0) doesn't depend on that, and lies 0.43 eV above the valence-band top. (+1/0) lies 0.65 eV above the valence-band top and 2.77 eV below the conduction-band bottom: its hole traps itself on a pair of S that were 2.92 Å apart. That comes from the closed shell's own orbital, counted from the band edge, which avoids the self-interaction that spreads such a carrier. This level moves with that edge, so HSE06's shift is no part of its depth. This study doesn't try the perfect crystal, which may trap a hole as deeply by itself. (0/−1) lies 2.92 eV above the valence-band top and 0.50 eV below the conduction-band bottom.", "At a charge of 0, it has 5 S at 2.82 to 3.25 Å and 1 Sn at 3.42 Å, where Zn had 4 S at 2.28 to 2.39 Å and 1 Sn at 3.18 Å, and lies 0.5 Å off the site, and 3 S atoms have moved 0.6 to 0.8 Å away from the defect's site. At a charge of −1, with one unpaired electron and 87% of the atoms' spin on one Sn and three S, it has 5 S at 2.84 to 3.22 Å and 1 Sn at 3.43 Å, where Zn had 4 S at 2.28 to 2.39 Å and 1 Sn at 3.18 Å, and lies 0.7 Å off the site, and one S atom has moved 0.9 Å away from the defect's site. At a charge of +2, it has 6 S at 3.01 to 3.66 Å and 1 Sn at 3.67 Å, where Zn had 4 S at 2.28 to 2.39 Å and 1 Sn at 3.18 Å, and lies 0.7 Å off the site, and one S atom has moved 1.3 Å away from the defect's site, and two S have formed a bond of 2.10 Å. At a charge of +1 the defect has the trapped hole. It is shared by two S, which close from 2.92 to 2.64 Å and hold 35% and 28% of its orbital.", "Formation energy, not settled: 1.71 eV with the Fermi level in mid-gap (0.86 eV at the valence-band top and 1.21 eV at the conduction-band bottom), under the conditions of growth that favour the defect most, with chemical potentials, counted from the elements at 0 K, of −4.37 eV for Ba and −1.24 eV for Zn, in equilibrium with solid ZnS from the Materials Project, solid BaSnS₃ from the Materials Project and solid Ba₂SnS₄ from the Materials Project. Under the conditions that favour it least, it costs 0.22 eV more. These energies put the crystal 10 meV per atom above its competing phases of other formulas, which is within the functional's error, so it is taken as level with them, which narrows the chemical potentials' range or fixes them.", "At a charge of +1 the defect can capture an electron from the conduction-band bottom, which frees 2.77 eV. Its luminescence isn't settled, since its levels aren't, so these numbers are only for information. The atoms then move, by 5.9 amu^½ Å in mass-weighted distance, and give 0.64 eV to phonons, so the emission peaks at 2.12 eV. Of that relaxation, 0.14 eV is the correction for the cell's size, mostly for the ions' polarisation beyond it. The motion and its forces are only those within the cell. By the forces that set off that motion, the phonons' mean energy is 29 meV, and so the Huang–Rhys factor is 22. That makes the band 0.32 eV wide at half its height in the cold, and 0.45 eV at 300 K. The two states' parabolas cross 1.7 eV up, which is the classical barrier to capture without light. Any error in HSE06's gap passes into these energies.", "These further numbers aren't settled. A state at a charge of −2 isn't counted, since the whole cell rearranged. If it is counted, then by r²SCAN+rVV10's own states, at +2, +1, 0, −1 and −2, without the trapped one, (0/−2) lies 0.66 eV below the conduction-band bottom."], "on_the_method": {"known_error": "This sort of defect wasn't checked systematically, but donors' levels deeper than 0.1 eV were 0.4 eV from measured ones on average, and anion vacancies' 0.6 eV; formation energies were 0.5 eV off for Schottky and Frenkel pairs, nearly all in halides, and a like calculation of neutral oxygen vacancies was 0.8 eV off."}}, "run_times": {"this_property": ["Our DFT code, r²SCAN single point, 2 runs (56 atoms): 15 s (2×2×2 k-mesh) and 43 s (3×3×3 k-mesh) on 16 vCPUs (AMD EPYC).", "Our DFT code, r²SCAN single point with band energies, 2 runs (56 atoms, 2×2×2 k-mesh): 27 s (bands at 4 k-points) and 60 s (bands at 35 k-points) on 16 vCPUs (AMD EPYC).", "Our DFT code, HSE06 single point with band energies (56 atoms, 4 k-points, bands at 1 k-point): 11 min on 32 vCPUs (Intel Xeon).", "Our DFT code, r²SCAN single point with band energies (56 atoms, 3×3×3 k-mesh, bands at 4 k-points): 83 s on 16 vCPUs (Intel Xeon).", "Our DFT code, r²SCAN DFPT Γ-point phonons, permittivity and Born charges with their ground state (56 atoms, 16 k-points, further k-points of its own for the field's response): 20 min on 16 vCPUs (Intel Xeon).", "pydefect, finite-size charge corrections, 24 runs: 2 to 3 s each on 4 vCPUs (AMD EPYC), summing to 57 s.", "Its runs, timed or not, include those on the perfect crystal, and any on an element, but not those behind its hull of competing phases."]}}